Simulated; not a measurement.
{"formula": "Cu2FeO4", "space_group": "I4_1/amd", "property": "magnetic moments under pressure", "method": {"name": "r²SCAN+U (U = 2.5 eV on Fe), from cells of slightly less and more volume with the shape and atoms relaxed, at 0 K", "program": "dft", "known_error": "In our tests of r²SCAN on three strongly magnetic metals, the net moment's fall with pressure was within 12% of the measured one in two of them, but three times too small in YFe₂, and in 29 crystals whose d ln m/d ln V was 1 or more, another meta-GGA found no magnetic order in half, and typically differed by a factor of two in the rest."}, "notes": ["The remaining notes are on the crystal's structure and ground state.", "r²SCAN binds monovalent Cu in oxides too weakly against divalent Cu and the metal, by about 0.1 eV for each Cu atom in our test against measurement. So it makes Cu₂O unstable against CuO and Cu, though the real one is stable.", "r²SCAN+U can choose the wrong magnetic order, or give one to a crystal that really has none."], "caution": "Some of these results are doubtful; see the notes after them.", "structure": {"origin_choice": 2, "cell": {"a": 5.51, "c": 10.162}, "sites": [["Cu", "8c", 0, 0, 0], ["Fe", "4b", 0, 0.25, 0.375], ["O", "16h", 0, 0.0202, 0.74]], "relaxed_in": "r²SCAN+U (U = 2.5 eV on Fe)", "starting_structure": "a calculated one from the Alexandria database"}, "values": {"log_moment_slope_with_log_volume": 0.01, "hydrostatic_bulk_modulus_GPa": 72.6}, "ground_state": {"method": "r²SCAN+U", "program": "dft", "energy_above_hull_meV_per_atom": 65, "magnetic_order": "ferrimagnetic"}, "notes_on_the_results": {"notes": ["With 2% less and more volume (steps of 0.02 in ln V), and the shape and atoms relaxed, in the same magnetic order, the pressure changes by +1.62 and −1.28 GPa, which is a bulk modulus of 72.6 GPa. Each 1% of volume changes a by 0.05% and c by 0.90%.", "The integral of the spin density's size, which is 0.76 μB per atom, changes by −0.04% when squeezed and by +0.02% when stretched, so d ln m/d ln V is 0.01. The net moment changes by −0.001 and 0.000 μB per formula unit.", "Its elastic constants didn't settle whether the structure is mechanically stable, and these results are for it with its symmetry kept.", "The remaining notes are on the crystal's structure and ground state.", "The Fe ions lie on a symmetry axis and, by a rough count from the net moment, may have their d level partly filled. Uniform strains that split it led to no clearly lower state, but no run started from a Jahn–Teller distortion that alternates from ion to ion. So r²SCAN+U could have missed a gap that needs such a distortion, or an order of the orbitals or charges.", "The crystal comes out as a metal with its U, which suits insulators: a U favours moments, and an order of charges or orbitals that would open a gap can be missed."]}, "run_times": {"this_property": ["r²SCAN+U relaxation in a fixed cell, 5 runs (14 atoms, 600 k-points, spin-polarised): from 17 s (1 step) to 37 s (4 steps) on 16 vCPUs (Intel Xeon), summing to 2.2 min."]}}